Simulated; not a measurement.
{"formula": "Ba2AlF7", "space_group": "C2/c", "property": "infrared spectrum", "method": {"name": "r²SCAN, from the harmonic vibrations at Γ and the Born charges", "program": "dft", "known_error": "In our tests of r²SCAN on 200 measured infrared and Raman lines of 41 crystals, half of the frequencies were within 1.6% and nine in ten within 7%, soft ones worst, but no intensity was compared with a measurement."}, "notes": ["By symmetry, the optical modes are 14Ag + 16Bg, seen in Raman spectra alone; and 13Au + 14Bu, seen in infrared spectra alone.", "Only a few kinds of bond are examined in naming a mode's motion, so it may also stretch others.", "The lines are at their harmonic, transverse frequencies. Stability away from Γ wasn't calculated. Intensities are areas, averaged over directions and for a mole of the formula as it's written. A relative one has the largest as 100, and is null where symmetry forbids the line. Brackets give the direction of the field that is absorbed. Only the main shares of the kinetic energy are given.", "The remaining notes are on the crystal's structure and ground state.", "The gap of a halide in r²SCAN is typically 25 to 35% too narrow, by our tests."], "caution": "Some of these results are doubtful; see the notes after them.", "structure": {"cell": {"a": 12.154, "b": 8.243, "c": 8.704, "beta": 132.98}, "sites": [["Ba", "8f", 0.1564, 0.1582, 0.218], ["Al", "4e", 0, 0.5865, 0.25], ["F", "4e", 0, 0.375, 0.25], ["F", "8f", 0.0951, 0.2929, 0.7113], ["F", "8f", 0.138, 0.0854, 0.4995], ["F", "8f", 0.1529, 0.4209, 0.028]], "relaxed_in": "r²SCAN", "starting_structure": "a calculated one from the Alexandria database"}, "values": {"infrared_active_lines": 27, "strongest_line_cm-1": 617, "its_intensity_km_per_mol": 465, "total_intensity_km_per_mol": 2603, "highest_polar_longitudinal_frequency_cm-1": 756, "lines": [{"frequency_cm-1": 30, "symmetry": "Bg", "relative_intensity": null, "raman_active": true, "kinetic_energy": "F 59%, Ba 34%"}, {"frequency_cm-1": 45, "symmetry": "Ag", "relative_intensity": null, "raman_active": true, "kinetic_energy": "F 98%", "motion": "turns AlF₅ groups"}, {"frequency_cm-1": 59, "symmetry": "Bu (⊥ b)", "relative_intensity": 10, "raman_active": false, "kinetic_energy": "F 52%, Ba 42%"}, {"frequency_cm-1": 68, "symmetry": "Au (∥ b)", "relative_intensity": 2, "raman_active": false, "kinetic_energy": "Ba 93%"}, {"frequency_cm-1": 74, "symmetry": "Bg", "relative_intensity": null, "raman_active": true, "kinetic_energy": "Ba 56%, F 37%"}, {"frequency_cm-1": 76, "symmetry": "Ag", "relative_intensity": null, "raman_active": true, "kinetic_energy": "Ba 89%"}, {"frequency_cm-1": 86, "symmetry": "Bu (⊥ b)", "relative_intensity": 5, "raman_active": false, "kinetic_energy": "F 74%, Ba 23%"}, {"frequency_cm-1": 96, "symmetry": "Bg", "relative_intensity": null, "raman_active": true, "kinetic_energy": "F 63%, Ba 29%"}, {"frequency_cm-1": 101, "symmetry": "Au (∥ b)", "relative_intensity": 4, "raman_active": false, "kinetic_energy": "F 90%", "motion": "turns AlF₅ groups"}, {"frequency_cm-1": 101, "symmetry": "Ag", "relative_intensity": null, "raman_active": true, "kinetic_energy": "Ba 96%"}, {"frequency_cm-1": 106, "symmetry": "Bg", "relative_intensity": null, "raman_active": true, "kinetic_energy": "F 58%, Ba 40%"}, {"frequency_cm-1": 109, "symmetry": "Ag", "relative_intensity": null, "raman_active": true, "kinetic_energy": "Ba 92%"}, {"frequency_cm-1": 117, "symmetry": "Bg", "relative_intensity": null, "raman_active": true, "kinetic_energy": "Ba 63%, F 35%"}, {"frequency_cm-1": 121, "symmetry": "Bu (⊥ b)", "relative_intensity": 19, "raman_active": false, "kinetic_energy": "F 79%, Ba 18%"}, {"frequency_cm-1": 130, "symmetry": "Bu (⊥ b)", "relative_intensity": 14, "raman_active": false, "kinetic_energy": "F 68%, Ba 29%"}, {"frequency_cm-1": 131, "symmetry": "Au (∥ b)", "relative_intensity": 16, "raman_active": false, "kinetic_energy": "Ba 63%, F 31%"}, {"frequency_cm-1": 136, "symmetry": "Ag", "relative_intensity": null, "raman_active": true, "kinetic_energy": "F 80%", "motion": "shifts AlF₅ groups"}, {"frequency_cm-1": 138, "symmetry": "Bg", "relative_intensity": null, "raman_active": true, "kinetic_energy": "F 88%"}, {"frequency_cm-1": 140, "symmetry": "Bu (⊥ b)", "relative_intensity": 22, "raman_active": false, "kinetic_energy": "F 70%, Ba 29%"}, {"frequency_cm-1": 141, "symmetry": "Au (∥ b)", "relative_intensity": 2, "raman_active": false, "kinetic_energy": "F 57%, Ba 41%"}, {"frequency_cm-1": 150, "symmetry": "Bg", "relative_intensity": null, "raman_active": true, "kinetic_energy": "F 54%, Ba 43%"}, {"frequency_cm-1": 150, "symmetry": "Ag", "relative_intensity": null, "raman_active": true, "kinetic_energy": "F 92%"}, {"frequency_cm-1": 156, "symmetry": "Au (∥ b)", "relative_intensity": 24, "raman_active": false, "kinetic_energy": "F 80%, Ba 20%"}, {"frequency_cm-1": 163, "symmetry": "Bg", "relative_intensity": null, "raman_active": true, "kinetic_energy": "F 82%"}, {"frequency_cm-1": 172, "symmetry": "Bu (⊥ b)", "relative_intensity": 23, "raman_active": false, "kinetic_energy": "F 89%"}, {"frequency_cm-1": 173, "symmetry": "Bu (⊥ b)", "relative_intensity": 17, "raman_active": false, "kinetic_energy": "F 79%"}, {"frequency_cm-1": 175, "symmetry": "Bg", "relative_intensity": null, "raman_active": true, "kinetic_energy": "F 87%"}, {"frequency_cm-1": 191, "symmetry": "Ag", "relative_intensity": null, "raman_active": true, "kinetic_energy": "F 99%"}, {"frequency_cm-1": 198, "symmetry": "Au (∥ b)", "relative_intensity": 3, "raman_active": false, "kinetic_energy": "F 95%"}, {"frequency_cm-1": 204, "symmetry": "Bg", "relative_intensity": null, "raman_active": true, "kinetic_energy": "F 94%"}, {"frequency_cm-1": 211, "symmetry": "Ag", "relative_intensity": null, "raman_active": true, "kinetic_energy": "F 92%", "motion": "bends AlF₅ groups"}, {"frequency_cm-1": 212, "symmetry": "Bu (⊥ b)", "relative_intensity": 12, "raman_active": false, "kinetic_energy": "F 97%"}, {"frequency_cm-1": 222, "symmetry": "Au (∥ b)", "relative_intensity": 10, "raman_active": false, "kinetic_energy": "F 92%", "motion": "bends AlF₅ groups"}, {"frequency_cm-1": 225, "symmetry": "Bu (⊥ b)", "relative_intensity": 49, "raman_active": false, "kinetic_energy": "F 94%"}, {"frequency_cm-1": 234, "symmetry": "Ag", "relative_intensity": null, "raman_active": true, "kinetic_energy": "F 96%"}, {"frequency_cm-1": 253, "symmetry": "Au (∥ b)", "relative_intensity": 13, "raman_active": false, "kinetic_energy": "F 99%"}, {"frequency_cm-1": 261, "symmetry": "Bg", "relative_intensity": null, "raman_active": true, "kinetic_energy": "F 99%"}, {"frequency_cm-1": 300, "symmetry": "Au (∥ b)", "relative_intensity": 2, "raman_active": false, "kinetic_energy": "F 94%", "motion": "bends AlF₅ groups"}, {"frequency_cm-1": 319, "symmetry": "Ag", "relative_intensity": null, "raman_active": true, "kinetic_energy": "F 99%", "motion": "bends AlF₅ groups"}, {"frequency_cm-1": 323, "symmetry": "Bu (⊥ b)", "relative_intensity": 11, "raman_active": false, "kinetic_energy": "F 75%, Al 24%", "motion": "bends AlF₅ groups"}, {"frequency_cm-1": 343, "symmetry": "Bg", "relative_intensity": null, "raman_active": true, "kinetic_energy": "F 84%, Al 16%", "motion": "bends AlF₅ groups"}, {"frequency_cm-1": 371, "symmetry": "Bu (⊥ b)", "relative_intensity": 6, "raman_active": false, "kinetic_energy": "F 88%", "motion": "bends AlF₅ groups"}, {"frequency_cm-1": 375, "symmetry": "Bg", "relative_intensity": null, "raman_active": true, "kinetic_energy": "F 89%", "motion": "bends AlF₅ groups"}, {"frequency_cm-1": 384, "symmetry": "Bu (⊥ b)", "relative_intensity": 13, "raman_active": false, "kinetic_energy": "F 78%, Al 21%", "motion": "bends AlF₅ groups"}, {"frequency_cm-1": 386, "symmetry": "Ag", "relative_intensity": null, "raman_active": true, "kinetic_energy": "F 80%, Al 19%", "motion": "bends AlF₅ groups"}, {"frequency_cm-1": 390, "symmetry": "Au (∥ b)", "relative_intensity": 19, "raman_active": false, "kinetic_energy": "F 82%, Al 18%", "motion": "bends AlF₅ groups"}, {"frequency_cm-1": 407, "symmetry": "Bg", "relative_intensity": null, "raman_active": true, "kinetic_energy": "F 79%, Al 19%", "motion": "bends AlF₅ groups"}, {"frequency_cm-1": 428, "symmetry": "Ag", "relative_intensity": null, "raman_active": true, "kinetic_energy": "F 100%", "motion": "stretches Al–F antisymmetrically"}, {"frequency_cm-1": 458, "symmetry": "Au (∥ b)", "relative_intensity": 0, "raman_active": false, "kinetic_energy": "F 100%", "motion": "stretches Al–F antisymmetrically"}, {"frequency_cm-1": 590, "symmetry": "Au (∥ b)", "relative_intensity": 3, "raman_active": false, "kinetic_energy": "F 99%", "motion": "stretches Al–F symmetrically"}, {"frequency_cm-1": 595, "symmetry": "Ag", "relative_intensity": null, "raman_active": true, "kinetic_energy": "F 99%", "motion": "stretches Al–F symmetrically"}, {"frequency_cm-1": 617, "symmetry": "Bu (⊥ b)", "relative_intensity": 100, "raman_active": false, "kinetic_energy": "Al 54%, F 46%", "motion": "stretches Al–F antisymmetrically"}, {"frequency_cm-1": 622, "symmetry": "Bg", "relative_intensity": null, "raman_active": true, "kinetic_energy": "Al 57%, F 43%", "motion": "stretches Al–F antisymmetrically"}, {"frequency_cm-1": 705, "symmetry": "Bu (⊥ b)", "relative_intensity": 81, "raman_active": false, "kinetic_energy": "F 51%, Al 49%", "motion": "stretches Al–F antisymmetrically"}, {"frequency_cm-1": 708, "symmetry": "Bg", "relative_intensity": null, "raman_active": true, "kinetic_energy": "Al 52%, F 48%", "motion": "stretches Al–F antisymmetrically"}, {"frequency_cm-1": 710, "symmetry": "Ag", "relative_intensity": null, "raman_active": true, "kinetic_energy": "Al 54%, F 45%", "motion": "stretches Al–F antisymmetrically"}, {"frequency_cm-1": 715, "symmetry": "Au (∥ b)", "relative_intensity": 78, "raman_active": false, "kinetic_energy": "Al 54%, F 45%", "motion": "stretches Al–F antisymmetrically"}]}, "ground_state": {"method": "r²SCAN", "program": "dft", "energy_above_hull_meV_per_atom": 78, "magnetic_order": "none"}, "notes_on_the_results": {"notes": ["The second strongest line, at 705 cm⁻¹, is 81% as strong as the strongest, so a small error could make them change places.", "The Born charges, as means over directions and each element's atoms, are 2.60 for Ba, 2.77 for Al and −1.14 for F. A line's dipole needn't follow from the mean Born charges, since their principal values run from −1.59 to −0.72 for F."]}, "run_times": {"this_property": ["r²SCAN DFPT Γ-point phonons, permittivity and Born charges with their ground state (20 atoms, 3×3×3 k-mesh, further k-points of its own for the field's response): 40 s on 16 vCPUs (Intel Xeon)."]}}